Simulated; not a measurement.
{"material": "amorphous SiO₂/largely crystalline HfO₂ with an oxide layer of 75% Ti and 25% Ce", "family": "dipole layers between amorphous silica and largely crystalline hafnia", "design": {"dopant": "Ti", "codopant": "Ce", "share": 25}, "added_cations_1e14_per_cm2": {"Ce": 1.81, "Ti": 5.44}, "method": "Learned potentials made this structure. NEP89 quenched the two films, and PET-MAD relaxed them, and then, with every mass set to 25 u, melted the middle of the stack at 5000 K, held it at 3200 K for 4.5 ps, cooled it to 1400 K in 9 ps and then to 100 K, and relaxed it. r²SCAN at 500 eV (PAW, Γ point, dipole correction) then relaxed it for up to 12 steps, towards 0.12 eV/Å. Atoms tagged 0 stayed where the potentials put them, and those tagged 2 moved as one body. The undoped stacks' and crystalline oxides' values were calculated beforehand in the DFT code, with the same PAW files. A threshold shift is the vacuum step of a blank, which is the same stack with a layer of HfO₂, less this stack's.", "check_against_measurements": "This method missed its check: for six elements, differences between mean shifts were 0.32 V off, where 0.25 was allowed and predicting no change gives 0.44. That supports a large change's direction, and not its size. The other quantities are unchecked. No measured shift was compared for Ce. Measured with Ti alone, in other stacks: about +0.25 V for 1 nm of its oxide (Maeng et al., Applied Physics Letters 96, 082905, 2010).", "limits": "There is no silicon channel, gate metal or fixed charge, and the layer was put at the interface by hand. The potentials have no explicit long-range electrostatics. PET-MAD's energies favour large dipoles more than r²SCAN's do, so it probably exaggerates differences between layers. The slab's free faces can set its gap. The melt's height is fixed by an assumed volume for each oxide, which the added thickness mostly repeats.", "note": "This is one small glass. Its step scatters from glass to glass by 0.6 to 1.2 V, depending on the layer, so only the mean of many is a prediction. A state's shares are as the DFT code divides it among the atoms, and another division would give other shares.", "zero_of_the_shifts": "The blank only adds HfO₂ to HfO₂, which should shift nothing, yet its vacuum step lies 0.26 ± 0.05 V from that of the stack with no layer, for an unknown cause. So the zero of these shifts is unsure by about that much, and those from the blank were mostly more negative than the measured ones.", "threshold_shift_of_all_cells_V": {"mean": -0.278, "standard_error": 0.061, "cells": 122, "mean_from_the_stack_with_no_layer": -0.015}, "r2SCAN": {"vacuum_step_hafnia_less_silica_eV": -0.362, "slab_gap_eV": 1.791, "highest_filled_state_shares": {"O": 0.86, "Si": 0.0, "Hf": 0.02, "Ti": 0.05, "Ce": 0.07}, "lowest_empty_state_shares": {"O": 0.04, "Si": 0.0, "Hf": 0.0, "Ti": 0.01, "Ce": 0.95}, "threshold_shift_V": -1.231, "largest_force_left_eV_per_angstrom": 0.084, "dopants": {"Ce": {"effective_coordination_number": 4.78, "oxygen_bond_angstrom": 2.22, "share_of_its_oxygens_on_Si": 0.09, "share_of_its_oxygens_on_Hf": 0.36}, "Ti": {"effective_coordination_number": 4.34, "oxygen_bond_angstrom": 1.886, "share_of_its_oxygens_on_Si": 0.09, "share_of_its_oxygens_on_Hf": 0.55}}, "Si_O_Si_bridges": 47, "oxygens_on_one_Si": 2, "O_O_bonds": 0}, "structure_from_the_learned_potentials": {"cell_angstrom": [10.5, 10.5, 29.0], "elements": "O O O Si O O Si O O Si Si Si O O Si Si O Si O Si O Si Si Si O O Si O Si O O O Si Si O O Si O O Si O O Si O O O O O O O O O O Si O Si Si O O Si O O O O O O O O Si O O O O O O O Hf Hf Hf Hf Hf Hf O Hf O Hf O O O O Hf O Hf O O O Hf O O Hf O O O O O O Hf Hf O O O O Hf Hf O O O O O O O O O O Hf O O O O O Hf Hf Hf Hf O Hf O Hf O O O O O Hf O O O O O O O O Ti Ce Ti Ti O Ti Ti O O O O O Ce O O Ti", "tags": "100100001000001110111101111100100010100001000010111100110001100001110101211222212111111212221122221122111111212121212111212221212211222212121221111111111111111111111111", "positions_angstrom": [[1.121, 10.26, 12.703], [1.394, 6.51, 7.419], [8.62, 4.161, 5.161], [0.364, 6.538, 11.041], [8.257, 10.079, 8.701], [5.277, 7.773, 5.633], [3.845, 8.242, 6.201], [9.301, 0.424, 6.599], [5.024, 8.337, 10.178], [4.896, 7.31, 8.912], [1.675, 0.043, 8.787], [8.517, 4.153, 8.289], [9.757, 8.275, 7.333], [2.667, 0.768, 7.75], [8.332, 9.897, 10.316], [7.007, 2.127, 11.022], [5.661, 2.337, 11.939], [6.628, 7.547, 6.487], [4.25, 5.953, 9.59], [2.488, 0.124, 11.876], [4.02, 2.245, 9.895], [7.612, 8.38, 12.666], [4.367, 3.67, 6.204], [4.695, 8.362, 11.781], [9.872, 10.02, 10.826], [9.834, 5.399, 11.592], [8.351, 4.708, 11.299], [0.322, 7.824, 12.038], [2.022, 5.938, 6.036], [6.277, 7.185, 8.054], [7.882, 8.457, 11.022], [3.202, 4.806, 6.07], [3.911, 0.792, 6.739], [8.727, 9.536, 7.25], [6.541, 2.526, 9.507], [3.847, 7.892, 7.805], [10.334, 9.365, 12.251], [3.892, 2.138, 5.781], [4.679, 3.568, 7.793], [0.535, 7.675, 8.139], [0.061, 2.708, 6.33], [8.238, 3.068, 11.488], [7.195, 4.681, 5.832], [7.486, 8.92, 6.419], [1.434, 8.998, 8.383], [0.747, 5.16, 5.319], [0.497, 8.75, 15.428], [3.81, 9.864, 5.958], [0.023, 7.054, 9.551], [7.436, 0.564, 11.006], [6.001, 8.7, 12.671], [3.088, 1.606, 12.24], [7.202, 4.192, 7.369], [10.064, 4.243, 5.981], [7.169, 5.324, 12.202], [3.495, 5.702, 11.003], [5.148, 2.332, 8.722], [7.341, 6.294, 5.77], [0.371, 0.977, 8.586], [4.123, 2.603, 11.471], [2.191, 0.084, 10.298], [2.702, 7.331, 5.447], [9.688, 4.899, 7.432], [8.979, 2.593, 8.406], [5.714, 4.137, 5.354], [1.888, 5.923, 11.029], [3.718, 4.21, 11.655], [8.221, 4.902, 9.679], [9.943, 1.676, 7.454], [4.082, 6.825, 12.083], [5.21, 1.019, 7.735], [3.585, 9.461, 12.171], [10.033, 0.866, 23.839], [2.876, 1.908, 19.656], [10.023, 1.864, 19.961], [1.284, 3.259, 21.823], [3.036, 4.676, 22.304], [1.283, 2.014, 23.411], [8.289, 7.258, 23.414], [9.892, 5.579, 18.119], [6.536, 4.678, 22.304], [8.264, 3.031, 19.732], [4.827, 6.924, 17.902], [8.371, 8.189, 19.728], [1.219, 9.843, 18.236], [2.858, 0.679, 17.863], [6.54, 4.431, 20.152], [8.295, 8.508, 21.831], [6.056, 2.599, 16.055], [1.285, 5.787, 22.024], [10.036, 9.923, 22.317], [1.287, 8.508, 21.831], [1.178, 3.041, 19.716], [3.208, 4.655, 16.357], [10.039, 8.555, 23.793], [3.035, 8.557, 23.787], [8.285, 2.012, 23.409], [3.033, 3.309, 23.779], [5.151, 9.425, 18.119], [6.618, 5.687, 18.433], [10.034, 3.308, 23.784], [4.784, 0.538, 22.02], [10.012, 9.622, 20.146], [8.182, 1.605, 18.244], [8.212, 9.54, 18.267], [1.334, 6.419, 14.711], [4.785, 8.288, 19.75], [3.15, 5.627, 18.432], [4.787, 5.791, 22.016], [10.318, 4.05, 16.546], [6.532, 3.308, 23.775], [10.022, 4.421, 20.098], [3.033, 9.925, 22.313], [6.542, 0.45, 18.642], [3.04, 6.114, 23.832], [8.242, 4.414, 18.244], [8.287, 0.535, 22.025], [3.065, 7.087, 19.851], [3.108, 9.609, 20.127], [3.135, 4.418, 20.14], [3.034, 0.868, 23.835], [2.882, 1.964, 16.324], [1.282, 0.536, 22.026], [4.782, 3.265, 21.82], [6.534, 9.926, 22.312], [6.495, 1.893, 20.087], [6.536, 6.115, 23.831], [0.991, 1.9, 17.878], [8.29, 3.259, 21.823], [8.287, 5.788, 22.02], [9.921, 0.457, 18.396], [4.729, 2.918, 19.718], [4.783, 2.014, 23.405], [4.788, 7.261, 23.41], [10.035, 6.113, 23.836], [10.036, 4.674, 22.308], [9.763, 6.456, 16.216], [1.286, 7.26, 23.415], [7.736, 7.247, 13.832], [6.538, 8.557, 23.784], [6.527, 9.675, 20.236], [4.786, 8.513, 21.828], [6.532, 0.868, 23.833], [1.388, 8.394, 19.637], [3.709, 7.321, 15.302], [1.409, 3.876, 14.669], [5.211, 4.739, 14.259], [8.676, 4.663, 14.304], [9.476, 0.015, 16.397], [8.218, 6.937, 18.078], [8.934, 9.329, 13.186], [4.801, 1.422, 18.257], [7.099, 5.473, 14.175], [3.102, 5.462, 14.242], [10.315, 5.099, 15.09], [5.289, 4.033, 16.143], [6.518, 7.13, 19.913], [1.722, 3.338, 16.447], [4.862, 8.369, 16.531], [1.432, 4.492, 18.238], [6.429, 8.743, 15.869], [6.624, 5.413, 16.202], [1.762, 7.13, 17.666], [10.231, 7.12, 19.535], [8.816, 8.706, 15.996], [4.92, 4.318, 18.173], [3.197, 9.455, 16.519], [1.946, 8.021, 16.022]]}, "structure_after_r2SCAN": {"cell_angstrom": [10.5, 10.5, 29.0], "elements": "O O O Si O O Si O O Si Si Si O O Si Si O Si O Si O Si Si Si O O Si O Si O O O Si Si O O Si O O Si O O Si O O O O O O O O O O Si O Si Si O O Si O O O O O O O O Si O O O O O O O Hf Hf Hf Hf Hf Hf O Hf O Hf O O O O Hf O Hf O O O Hf O O Hf O O O O O O Hf Hf O O O O Hf Hf O O O O O O O O O O Hf O O O O O Hf Hf Hf Hf O Hf O Hf O O O O O Hf O O O O O O O O Ti Ce Ti Ti O Ti Ti O O O O O Ce O O Ti", "tags": "100100001000001110111101111100100010100001000010111100110001100001110101211222212111111212221122221122111111212121212111212221212211222212121221111111111111111111111111", "positions_angstrom": [[1.183, 10.266, 12.653], [1.394, 6.51, 7.419], [8.62, 4.161, 5.161], [0.427, 6.532, 11.005], [8.257, 10.079, 8.701], [5.277, 7.773, 5.633], [3.845, 8.242, 6.201], [9.301, 0.424, 6.599], [5.056, 8.349, 10.156], [4.896, 7.31, 8.912], [1.675, 0.043, 8.787], [8.517, 4.153, 8.289], [9.757, 8.275, 7.333], [2.667, 0.768, 7.75], [8.374, 9.905, 10.308], [7.059, 2.132, 10.995], [5.722, 2.365, 11.918], [6.628, 7.547, 6.487], [4.296, 5.929, 9.552], [2.56, 0.112, 11.855], [4.035, 2.258, 9.899], [7.705, 8.399, 12.648], [4.367, 3.67, 6.204], [4.775, 8.355, 11.766], [9.933, 10.013, 10.765], [9.973, 5.32, 11.501], [8.464, 4.681, 11.258], [0.353, 7.812, 12.007], [2.022, 5.938, 6.036], [6.277, 7.185, 8.054], [7.942, 8.466, 11.006], [3.202, 4.806, 6.07], [3.911, 0.792, 6.739], [8.727, 9.536, 7.25], [6.555, 2.52, 9.486], [3.847, 7.892, 7.805], [10.408, 9.373, 12.192], [3.892, 2.138, 5.781], [4.679, 3.568, 7.793], [0.535, 7.675, 8.139], [0.061, 2.708, 6.33], [8.324, 3.043, 11.426], [7.195, 4.681, 5.832], [7.486, 8.92, 6.419], [1.434, 8.998, 8.383], [0.747, 5.16, 5.319], [0.958, 8.821, 15.222], [3.81, 9.864, 5.958], [0.026, 7.051, 9.535], [7.476, 0.566, 11.001], [6.081, 8.665, 12.664], [3.174, 1.58, 12.239], [7.202, 4.192, 7.369], [10.064, 4.243, 5.981], [7.323, 5.333, 12.157], [3.547, 5.692, 10.962], [5.148, 2.332, 8.722], [7.341, 6.294, 5.77], [0.371, 0.977, 8.586], [4.178, 2.603, 11.472], [2.252, 0.077, 10.276], [2.702, 7.331, 5.447], [9.688, 4.899, 7.432], [8.979, 2.593, 8.406], [5.714, 4.137, 5.354], [1.963, 5.969, 10.955], [3.769, 4.216, 11.649], [8.242, 4.917, 9.66], [9.943, 1.676, 7.454], [4.185, 6.805, 12.027], [5.21, 1.019, 7.735], [3.647, 9.436, 12.153], [10.526, 0.937, 23.608], [3.333, 1.98, 19.43], [10.504, 1.94, 19.744], [1.777, 3.33, 21.592], [3.529, 4.747, 22.073], [1.776, 2.085, 23.179], [8.782, 7.329, 23.183], [10.341, 5.649, 17.91], [7.028, 4.748, 22.072], [8.738, 3.098, 19.51], [5.292, 6.979, 17.69], [8.837, 8.272, 19.505], [1.69, 9.914, 18.004], [3.321, 0.74, 17.662], [7.019, 4.496, 19.935], [8.788, 8.579, 21.6], [6.554, 2.567, 15.872], [1.778, 5.858, 21.792], [10.529, 9.993, 22.086], [1.78, 8.579, 21.599], [1.647, 3.124, 19.5], [3.66, 4.679, 16.207], [10.532, 8.626, 23.562], [3.528, 8.628, 23.556], [8.778, 2.082, 23.178], [3.526, 3.38, 23.548], [5.675, 9.466, 17.897], [7.078, 5.751, 18.245], [10.527, 3.378, 23.553], [5.277, 0.609, 21.789], [10.491, 9.7, 19.914], [8.666, 1.678, 18.024], [8.704, 9.605, 18.018], [1.779, 6.478, 14.521], [5.26, 8.35, 19.527], [3.62, 5.691, 18.224], [5.28, 5.862, 21.784], [10.752, 4.112, 16.359], [7.025, 3.379, 23.543], [10.496, 4.501, 19.862], [3.526, 9.996, 22.082], [7.026, 0.527, 18.405], [3.533, 6.185, 23.601], [8.7, 4.479, 18.027], [8.78, 0.606, 21.793], [3.534, 7.157, 19.638], [3.603, 9.692, 19.862], [3.616, 4.482, 19.913], [3.527, 0.939, 23.604], [3.356, 2.023, 16.113], [1.776, 0.607, 21.794], [5.275, 3.335, 21.589], [7.027, 9.996, 22.081], [6.975, 1.96, 19.85], [7.029, 6.185, 23.6], [1.453, 1.977, 17.656], [8.784, 3.33, 21.591], [8.78, 5.858, 21.789], [10.405, 0.542, 18.183], [5.195, 2.96, 19.514], [5.276, 2.085, 23.173], [5.281, 7.332, 23.179], [10.528, 6.183, 23.605], [10.529, 4.745, 22.077], [10.206, 6.524, 15.998], [1.78, 7.33, 23.184], [7.968, 7.243, 13.74], [7.03, 8.627, 23.553], [7.036, 9.749, 19.996], [5.279, 8.584, 21.597], [7.025, 0.939, 23.602], [1.868, 8.468, 19.412], [4.188, 7.383, 15.117], [1.849, 3.922, 14.492], [5.605, 4.66, 14.153], [9.098, 4.709, 14.119], [9.96, 0.108, 16.17], [8.673, 6.996, 17.873], [9.023, 9.388, 13.138], [5.261, 1.462, 18.051], [7.469, 5.454, 14.111], [3.55, 5.487, 14.135], [10.737, 5.154, 14.904], [5.728, 3.971, 16.001], [6.988, 7.201, 19.706], [2.161, 3.374, 16.259], [5.337, 8.457, 16.316], [1.893, 4.574, 18.024], [6.888, 8.877, 15.624], [7.043, 5.418, 16.027], [2.251, 7.215, 17.443], [10.712, 7.214, 19.282], [9.263, 8.802, 15.807], [5.396, 4.354, 17.978], [3.69, 9.533, 16.306], [2.417, 8.096, 15.806]]}, "run_times": ["melt and quench of 2 cells with the learned potential PET-MAD, 64 runs (168 atoms): 2,931 to 5,860 s each on 4 vCPUs (AMD EPYC).", "r²SCAN relaxation, 128 runs (168 atoms): 215 to 11,271 s each on 16 vCPUs (AMD EPYC, Intel Xeon).", "HSE06 single point, 4 runs (168 atoms): 455 to 694 s each on 16 vCPUs (AMD EPYC)."]}